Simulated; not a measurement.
{"formula": "Cd2Si2AsP3", "space_group": "C2", "property": "quasiparticle band gap", "method": {"name": "G₀W₀ from r²SCAN, without phonons or spin–orbit coupling, but for the values that name the coupling", "program": "dft", "known_error": "In our tests on 44 semiconductors without heavy atoms, none an oxide, G₀W₀ from r²SCAN missed the measured band gap by 0.15 eV on average, and was more often too wide."}, "notes": ["Those differ slightly, which adds to the error of any difference between the runs, and can by itself fail a check.", "For the gap with spin–orbit coupling, each band edge is moved as the coupling moves it in r²SCAN.", "The DFT code gives the quasiparticle levels, and our own scripts extrapolate them in plane waves and k-points and interpolate them onto a denser mesh of k-points."], "structure": {"cell": {"a": 12.007, "b": 5.73, "c": 5.77, "beta": 118.15}, "sites": [["Cd", "4c", 0.1289, 0, 0.8713], ["Si", "4c", 0.1271, 0.4871, 0.3822], ["As", "2a", 0, 0.7016, 0], ["P", "2b", 0, 0.2861, 0.5], ["P", "4c", 0.2497, 0.2394, 0.2969]], "relaxed_in": "r²SCAN", "starting_structure": "a calculated one from the Open Quantum Materials Database"}, "values": {"band_gap_eV": 2.03, "gap_type": "direct", "valence_top_at": "Γ", "conduction_bottom_at": "Γ", "least_direct_gap_eV": 2.03, "numerical_error_eV": 0.06, "quasiparticle_weight_at_valence_top": 0.77, "quasiparticle_weight_at_conduction_bottom": 0.8, "gap_between_the_same_states_in_r²SCAN_eV": 1.53, "gap_between_the_same_states_with_bare_exchange_eV": 6.6, "band_gap_with_spin_orbit_eV": 2.02, "least_direct_gap_with_spin_orbit_eV": 2.02}, "ground_state": {"method": "r²SCAN", "program": "dft", "energy_above_hull_meV_per_atom": 3, "band_gap_eV": 1.53, "magnetic_order": "none"}, "notes_on_the_results": {"notes": ["On 64 k-points, with the screening and the empty bands cut off at 100 eV, G₀W₀'s gap is an unconverged 1.83 eV. Extrapolating the mesh, from 32 and 64 points, changes that by +0.02 eV. Extrapolating the basis, by runs with harder PAW files and cutoffs of up to 260 eV on a coarser mesh, and by a remainder that is fitted to higher cutoffs in small cells, changes it by +0.18 eV. The numerical error is about ±0.06 eV, mostly from the basis.", "Spin–orbit coupling changes r²SCAN's gap by under 0.02 eV."]}, "run_times": {"this_property": ["G₀W₀@r²SCAN quasiparticle energies with their ground state, 3 runs (8 atoms, 436 bands, 100 eV screening cutoff): from 19 s (4 k-points) to 1.7 min (32 k-points) on 4 vCPUs (Intel Xeon), summing to 2.8 min.", "G₀W₀@r²SCAN quasiparticle energies with their ground state (8 atoms, 4×4×4 k-mesh, 436 bands, 100 eV screening cutoff): 30 s on 16 vCPUs (AMD EPYC).", "G₀W₀@r²SCAN quasiparticle energies with their ground state, 3 runs (8 atoms, 4 k-points): from 65 s (467 bands, 105 eV screening cutoff) to 12 min (1,705 bands, 260 eV screening cutoff) on 4 vCPUs (Intel Xeon), summing to 16 min.", "r²SCAN single point with band energies, 2 runs (8 atoms, 60 k-points, bands at 10 k-points): 7 to 16 s each on 4 vCPUs (Intel Xeon).", "r²SCAN+SOC single point with band energies (8 atoms, 60 k-points, with a search for the band edges over many further k-points): 3 s on one H100 GPU.", "Together these used 84 vCPU-minutes and 3 s of an H100."]}}